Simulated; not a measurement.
{"formula": "Rb2SiBr6", "space_group": "Fm-3m", "property": "relaxed structure and formation energy", "method": {"name": "r²SCAN+rVV10", "program": "dft"}, "notes": ["A learned potential took the relaxation's first steps, and DFT finished it. No distortion of lower symmetry was looked for, except any that an order of spins or orbitals brings, so the crystal may be unstable against one.", "The hull is built from a list of measured and predicted phases of these elements, in the same method. Most of those were relaxed by a learned potential and then loosely by DFT, which in a few left the potential's cell as it was.", "The formation energy is relative to bcc Rb, diamond Si and solid Br₂.", "Our list of phases has no other structure of this formula, so none was compared.", "The gap of a halide in r²SCAN+rVV10 is typically 25 to 35% too narrow, by our tests."], "structure": {"cell": {"a": 10.298}, "sites": [["Rb", "8c", 0.25, 0.25, 0.25], ["Si", "4a", 0, 0, 0], ["Br", "24e", 0.2344, 0, 0]], "relaxed_in": "r²SCAN+rVV10", "before_relaxation": {"source": "a calculated one from the Alexandria database", "space_group": "Fm-3m", "cell": {"a": 10.683}, "sites": [["Rb", "8c", 0.25, 0.25, 0.25], ["Si", "4a", 0, 0, 0], ["Br", "24e", 0.2281, 0, 0]]}}, "values": {"formation_energy_eV_per_atom": -1.349, "energy_above_hull_meV_per_atom": 26, "cohesive_energy_eV_per_atom": 3.06, "band_gap_eV": 1.81, "gap_is_direct": true, "least_direct_gap_eV": 1.81, "density_g_per_cm3": 4.13, "volume_Å3_per_atom": 30.34, "magnetic_order": "none", "dimensions_of_bonding": 3, "is_polar": false, "nearest_neighbours_Å": {"Si–Br": 2.41, "Rb–Br": 3.64}, "neighbours": {"Rb": "12 Br at 3.64 Å [RbBr₁₂ cuboctahedron]", "Si": "6 Br at 2.41 Å [SiBr₆ octahedron]", "Br": "1 Si at 2.41 Å and 4 Rb at 3.64 Å"}, "lowest_mixture_of_other_formulas": [{"formula": "SiBr4", "space_group": "Pa-3", "share_of_atoms": 0.556, "formation_energy_eV_per_atom": -0.888, "structure_is_from": "the Materials Project"}, {"formula": "RbBr", "space_group": "Pm-3m", "share_of_atoms": 0.444, "formation_energy_eV_per_atom": -1.985, "structure_is_from": "the Materials Project"}], "energy_above_that_mixture_meV_per_atom": 26}, "notes_on_the_results": {"notes": ["The RbBr in the mixture lies 3 meV per atom below its usual form, which is in space group Fm-3m (COD 9009737).", "The relaxed crystal is itself among the listed phases, one built by analogy with a form of Rb₂SnBr₆.", "No moments survive from a start with parallel spins.", "The band gap is direct, at Γ."], "on_the_method": {"known_error": "On compounds with a large volume per atom in our tests, it missed measured formation enthalpies by 0.06 eV per atom and volumes by 1.7% on average. Its competing phases and elements may have used any of our builds. Put on one zero, their energies agreed within 0.13 meV per atom in nine of ten, but about one magnetic run in fifty ended in another state."}}, "run_times": {"relaxation_and_ground_state": ["The learned potential PET-MAD, first guess at the structure, which DFT may not use (9 atoms): 8 s on 4 vCPUs (AMD EPYC).", "r²SCAN+rVV10 single point, 2 runs (9 atoms): 6 s (5×5×5 k-mesh) and 7 s (3×3×3 k-mesh, spin-polarised) on 4 vCPUs (Intel Xeon).", "r²SCAN+rVV10 relaxation (9 atoms, 3×3×3 k-mesh, 5 steps): 11 s on 4 vCPUs (Intel Xeon).", "r²SCAN+rVV10 single point with band energies, 2 runs (9 atoms, 4×4×4 k-mesh): 6 s (bands at 2 k-points) and 8 s (bands at 20 k-points) on 4 vCPUs (Intel Xeon).", "Together these used 3.1 vCPU-minutes."]}}